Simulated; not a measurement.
{"formula": "MgHgS2", "space_group": "P3m1", "property": "point defect", "of": {"defect": "Mg on Hg's site"}, "method": {"name": "HSE06 supercell at one k-point, with the atoms held where r²SCAN left them after a search in PBEsol, and corrected for its size", "program": "VASP 6.6.1, with our DFT code for the band gap and the permittivities, and pydefect 0.10.1 for the correction"}, "notes": ["Charges from +2 to −2 were calculated, in a supercell of 48 atoms whose images lie 10.6 Å apart. There, at one mean-value k-point, away from Γ, VASP relaxed 17 defect structures with PBEsol, and then, with r²SCAN, the best at each charge that the defect held. A relaxation stops, often at its first step in the second functional, once it is predicted to gain under 4 meV more in the first or 8 meV in the second, and that gain is counted. One that runs out of steps may have up to 50 meV left. The size correction (after Kumagai and Oba) uses a static permittivity of 10.0 to 12.1 by axis.", "An electron that might trap itself beside it wasn't sought. Only the nearest neighbours are listed, so longer bonds may be left out."], "caution": "The crystal's structure or ground state is in some doubt; see the notes after the results.", "values": {"host_band_gap_eV": 1.73, "stable_charges": [0], "transition_levels": []}, "structure": {"cell": {"a": 4.108, "c": 6.66}, "sites": [["Mg", "1a", 0, 0, 0], ["Hg", "1b", "1/3", "2/3", 0.4892], ["S", "1a", 0, 0, 0.6309], ["S", "1b", "1/3", "2/3", 0.105]], "relaxed_in": "r²SCAN", "starting_structure": "a calculated one from the Open Quantum Materials Database"}, "ground_state": {"method": "r²SCAN", "program": "our DFT code", "energy_above_hull_meV_per_atom": 40, "magnetic_order": "none"}, "notes_on_the_results": {"notes": ["VASP then ran HSE06 on two of the defect's structures and on the perfect cell, with the atoms held. Those are the states that were stable in r²SCAN or might become so, and the hybrid hasn't tested any other charge. The valence-band top is the perfect cell's highest level, moved by r²SCAN's step from its k-point to the true top, and the gap of 1.7 eV is HSE06's by our DFT code. These values leave out spin–orbit coupling, which narrows the ground state's gap by 0.03 eV.", "The defect is neutral at every Fermi level, with no level found in the gap. No positive state was found to be stable in the gap (though the crossing (+2/0) lies only 0.01 eV inside the valence band). No negative state was found to be stable in the gap.", "Counting from the valence-band top, the study from r²SCAN's energies, in the same gap, has no level in the gap.", "At a charge of 0, it has 4 S at 2.43 to 2.46 Å, where Hg had 4 S at 2.55 Å.", "The remaining notes are on the crystal's structure and ground state.", "Another structure of this formula, one from Alexandria in space group Pna2_1, lies 5 meV per atom below the crystal.", "Without spin–orbit coupling, a narrow gap in r²SCAN of a compound of Sb, Te, Hg or Tl can be too wide as well as too narrow."], "on_the_method": {"known_error": "This sort of defect wasn't checked systematically, but donors' levels deeper than 0.1 eV were 0.3 eV from measured ones on average, and anion vacancies' 0.5 eV."}}, "run_times": {"this_property": ["Our DFT code, r²SCAN single point (4 atoms, 144 k-points): 5 s on 4 vCPUs (Intel Xeon).", "Our DFT code, HSE06 single point (4 atoms, 196 k-points): 22 s on 16 vCPUs (Intel Xeon).", "Our DFT code, r²SCAN single point with band energies (4 atoms, 240 k-points, bands at 4 k-points): 5 s on 4 vCPUs (Intel Xeon).", "Our DFT code, r²SCAN DFPT Γ-point phonons, permittivity and Born charges with their ground state (4 atoms, 288 k-points, 1,125-point k-mesh for the density and further k-points of its own for the field's response): 25 s on 16 vCPUs (AMD EPYC).", "pydefect, finite-size charge corrections, 17 runs: 2 to 3 s each on 4 vCPUs, summing to 36 s.", "Its runs, timed or not, include those on the perfect crystal, and the semilocal search for the defect's structures."]}}